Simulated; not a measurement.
{"formula": "Zn3InGaO6", "space_group": "Cm", "property": "relaxed structure and formation energy", "method": {"name": "r²SCAN", "program": "dft", "known_error": "On oxides and halides in our tests, it missed measured formation enthalpies by 0.07 eV per atom and volumes by 1% on average. Its competing phases and elements may have used any of our builds. Put on one zero, their energies agreed within 0.13 meV per atom in nine of ten, but about one magnetic run in fifty ended in another state."}, "notes": ["A learned potential took the relaxation's first steps, and DFT finished it. No distortion of lower symmetry was looked for, except any that an order of spins or orbitals brings, so the crystal may be unstable against one.", "The hull is built from a list of measured and predicted phases of these elements, in the same method. Most of those were relaxed by a learned potential and then loosely by DFT, which in a few left the potential's cell as it was.", "A label such as Zn1 counts that element's sites, in the structure's order.", "The formation energy is relative to hcp Zn, tetragonal In, α-Ga and O₂ molecules.", "The gap of an oxide of Zn, Cd, In or tetravalent Sn in r²SCAN is often half the real one."], "values": {"formation_energy_eV_per_atom": -1.789, "energy_above_hull_meV_per_atom": 16, "cohesive_energy_eV_per_atom": 4.22, "band_gap_eV": 1.51, "gap_is_direct": false, "least_direct_gap_eV": 1.54, "density_g_per_cm3": 6.11, "volume_Å3_per_atom": 11.78, "magnetic_order": "none", "dimensions_of_bonding": 3, "is_polar": true, "nearest_neighbours_Å": {"Ga–O": 1.81, "Zn–O": 1.93, "In–O": 2.17}, "neighbours": {"Zn1, Zn2, Zn7, Zn8, Zn9 and Zn12": "4 O at 1.93 to 2.06 Å [ZnO₄ tetrahedron, angles 106 to 114°]", "Zn3 and Zn5": "5 O (4 at 1.93 to 2.03 and 1 at 2.43 to 2.56 Å) [distorted ZnO₅ trigonal bipyramid]", "Zn4": "5 O at 1.93 to 2.25 Å [ZnO₅ trigonal bipyramid]", "Zn6 and Zn11": "5 O (4 at 1.99 to 2.01 and 1 at 2.65 to 2.77 Å)", "Zn10": "5 O (4 at 1.97 to 2.04 and 1 at 2.32 Å) [ZnO₅ trigonal bipyramid]", "In1, In2, In3 and In4": "6 O at 2.17 to 2.22 Å [InO₆ octahedron, angles 82 to 99°]", "Ga1": "5 O (4 at 1.81 to 1.91 and 1 at 2.32 Å)", "Ga2 and Ga3": "5 O at 1.85 to 2.12 Å [GaO₅ trigonal bipyramid]", "Ga4": "5 O (4 at 1.85 to 1.89 and 1 at 2.51 Å) [GaO₄ tetrahedron, angles 103 to 121°]", "O1, O7, O8 and O13": "4 Zn at 1.93 to 2.04 Å", "O2, O14 and O20": "1 Ga at 1.87 to 1.95 Å and 3 Zn at 2.00 to 2.06 Å", "O3": "2 Ga at 1.87 Å and 2 Zn at 2.03 and 2.43 Å", "O4": "1 Ga at 1.81 Å and 3 Zn (2 at 1.99 and 1 at 2.25 Å)", "O5": "3 Ga (2 at 1.89 and 1 at 2.32 Å) and 1 Zn at 2.10 Å", "O6": "2 Ga at 1.89 Å and 3 Zn (1 at 1.94, 1 at 2.56 and 1 at 2.65 Å)", "O9, O10, O11, O12, O21, O22, O23 and O24": "1 Zn at 1.93 to 1.99 Å and 3 In at 2.17 to 2.22 Å", "O15": "4 Ga (2 at 1.91, 1 at 1.93 and 1 at 2.51 Å)", "O16": "3 Zn (2 at 1.93 and 1 at 1.97 Å) and 1 Ga at 2.05 Å", "O17": "2 Ga at 1.85 and 2.12 Å and 2 Zn at 2.00 Å", "O18": "1 Ga at 1.85 Å and 4 Zn (2 at 1.93, 1 at 2.32 and 1 at 2.77 Å)", "O19": "3 Zn at 1.99 Å and 1 Ga at 2.00 Å"}, "shortest_distances_of_other_pairs_Å": {"Zn–Ga": 3.1, "Zn–Zn": 3.14, "Ga–Ga": 3.24, "In–In": 3.28, "Zn–In": 3.51}, "lowest_mixture_of_other_formulas": [{"formula": "ZnO", "space_group": "P6_3mc", "share_of_atoms": 0.455, "formation_energy_eV_per_atom": -1.636, "structure_is_from": "the Materials Project"}, {"formula": "ZnGa2O4", "space_group": "Fd-3m", "share_of_atoms": 0.318, "formation_energy_eV_per_atom": -2.012, "structure_is_from": "the Materials Project"}, {"formula": "In2O3", "space_group": "Ia-3", "share_of_atoms": 0.227, "formation_energy_eV_per_atom": -1.851, "structure_is_from": "the Materials Project"}], "energy_above_that_mixture_meV_per_atom": 16}, "measured": ["Measured on InGaZn3O6 (amorphous): optical gap 2.95 eV (298 K, nominal target composition, film Zn content differs, Tauc plot)."], "structure": {"cell": {"a": 27.829, "b": 3.276, "c": 11.397, "beta": 94.04}, "sites": [["Zn", "2a", 0, 0, 0], ["Zn", "2a", 0, 0, 0.4922], ["Zn", "2a", 0.0903, 0, 0.3397], ["Zn", "2a", 0.1863, 0, 0.0253], ["Zn", "2a", 0.1886, 0, 0.5268], ["Zn", "2a", 0.278, 0, 0.3732], ["Zn", "2a", 0.2821, 0, 0.876], ["Zn", "2a", 0.4981, 0, 0.2429], ["Zn", "2a", 0.4999, 0, 0.7431], ["Zn", "2a", 0.5948, 0, 0.0961], ["Zn", "2a", 0.7778, 0, 0.1225], ["Zn", "2a", 0.7828, 0, 0.6214], ["In", "2a", 0.3889, 0, 0.0594], ["In", "2a", 0.3903, 0, 0.5582], ["In", "2a", 0.8884, 0, 0.3086], ["In", "2a", 0.8918, 0, 0.8096], ["Ga", "2a", 0.0911, 0, 0.8452], ["Ga", "2a", 0.5942, 0, 0.5933], ["Ga", "2a", 0.6843, 0, 0.2747], ["Ga", "2a", 0.6901, 0, 0.7721], ["O", "2a", 0.0188, 0, 0.33], ["O", "2a", 0.0225, 0, 0.8318], ["O", "2a", 0.1011, 0, 0.518], ["O", "2a", 0.1054, 0, 0.0022], ["O", "2a", 0.1743, 0, 0.8415], ["O", "2a", 0.1824, 0, 0.3565], ["O", "2a", 0.2593, 0, 0.0319], ["O", "2a", 0.2604, 0, 0.5415], ["O", "2a", 0.3497, 0, 0.3873], ["O", "2a", 0.3517, 0, 0.8828], ["O", "2a", 0.4273, 0, 0.2324], ["O", "2a", 0.4305, 0, 0.7316], ["O", "2a", 0.5213, 0, 0.0829], ["O", "2a", 0.5242, 0, 0.5825], ["O", "2a", 0.5997, 0, 0.7631], ["O", "2a", 0.6104, 0, 0.2673], ["O", "2a", 0.6706, 0, 0.6137], ["O", "2a", 0.6782, 0, 0.1121], ["O", "2a", 0.7565, 0, 0.286], ["O", "2a", 0.7576, 0, 0.7851], ["O", "2a", 0.8495, 0, 0.1346], ["O", "2a", 0.8525, 0, 0.6379], ["O", "2a", 0.9291, 0, 0.9828], ["O", "2a", 0.9295, 0, 0.4825]], "relaxed_in": "r²SCAN", "before_relaxation": {"source": "a calculated one from the Open Quantum Materials Database", "space_group": "Cm", "cell": {"a": 27.883, "b": 3.295, "c": 11.441, "beta": 94.02}, "sites": [["Zn", "2a", 0, 0, 0], ["Zn", "2a", 0.0002, 0, 0.4954], ["Zn", "2a", 0.0909, 0, 0.3427], ["Zn", "2a", 0.1867, 0, 0.0283], ["Zn", "2a", 0.1886, 0, 0.529], ["Zn", "2a", 0.2785, 0, 0.3752], ["Zn", "2a", 0.2815, 0, 0.8796], ["Zn", "2a", 0.4993, 0, 0.2453], ["Zn", "2a", 0.4994, 0, 0.745], ["Zn", "2a", 0.5943, 0, 0.0975], ["Zn", "2a", 0.7788, 0, 0.1269], ["Zn", "2a", 0.7819, 0, 0.6244], ["In", "2a", 0.3895, 0, 0.062], ["In", "2a", 0.3898, 0, 0.5607], ["In", "2a", 0.8897, 0, 0.3115], ["In", "2a", 0.8909, 0, 0.8118], ["Ga", "2a", 0.0915, 0, 0.8476], ["Ga", "2a", 0.5946, 0, 0.5958], ["Ga", "2a", 0.6841, 0, 0.2767], ["Ga", "2a", 0.6894, 0, 0.775], ["O", "2a", 0.0192, 0, 0.3331], ["O", "2a", 0.0227, 0, 0.8325], ["O", "2a", 0.1015, 0, 0.5206], ["O", "2a", 0.1054, 0, 0.0049], ["O", "2a", 0.1741, 0, 0.8455], ["O", "2a", 0.1815, 0, 0.3583], ["O", "2a", 0.2596, 0, 0.0369], ["O", "2a", 0.2604, 0, 0.543], ["O", "2a", 0.3502, 0, 0.3887], ["O", "2a", 0.3512, 0, 0.8861], ["O", "2a", 0.4283, 0, 0.2348], ["O", "2a", 0.4298, 0, 0.7341], ["O", "2a", 0.521, 0, 0.0835], ["O", "2a", 0.5245, 0, 0.5853], ["O", "2a", 0.6009, 0, 0.766], ["O", "2a", 0.61, 0, 0.2686], ["O", "2a", 0.6707, 0, 0.6158], ["O", "2a", 0.6776, 0, 0.114], ["O", "2a", 0.7562, 0, 0.2891], ["O", "2a", 0.7572, 0, 0.7885], ["O", "2a", 0.8503, 0, 0.138], ["O", "2a", 0.8519, 0, 0.6401], ["O", "2a", 0.9291, 0, 0.984], ["O", "2a", 0.9296, 0, 0.4864]]}}, "notes_on_the_results": {"notes": ["Through its 4 to 5 O, each Zn shares edges with 0 to 4 Zn and 0 to 2 Ga, and corners with 3 to 9 Zn (Zn–O–Zn 106 to 180°), 0 to 3 In and 0 to 4 Ga. Through its 6 O, each In shares edges with 6 In, and corners with 6 Zn. Through its 5 O, each Ga shares edges with 0 to 6 Zn and 0 to 3 Ga, and corners with 4 to 7 Zn and 2 to 4 Ga (Ga–O–Ga 118 to 123°).", "Another structure of this formula, one from the Materials Project in space group R3m, lies 2 meV per atom below the crystal, which counts as a tie, and has nearly the same volume.", "No moments survive from a start with parallel spins.", "The band gap is indirect, from a point near k = (0.93, 0.12, 0.11) to Γ. The least direct gap lies at Γ. Here k is in the reciprocal axes of the conventional cell."]}, "run_times": {"relaxation_and_ground_state": ["The learned potential PET-MAD, first guess at the structure, which DFT may not use (44 atoms): 20 s on 4 vCPUs (AMD EPYC).", "r²SCAN single point, 2 runs (44 atoms): 27 s (96 k-points) and 29 s (40 k-points, spin-polarised) on 16 vCPUs (AMD EPYC).", "r²SCAN relaxation (44 atoms, 40 k-points, 5 steps): 33 s on 16 vCPUs (AMD EPYC).", "r²SCAN single point with band energies, 2 runs (44 atoms, 40 k-points): 21 s (bands at 13 k-points) and 53 s (bands at 73 k-points) on 16 vCPUs (AMD EPYC).", "Together these used 45 vCPU-minutes."]}}